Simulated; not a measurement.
{"formula": "RbBiIn2Br6", "space_group": "R3", "property": "orbital make-up of the electronic states", "method": {"name": "r²SCAN+rVV10, with Löwdin's projections of the states", "program": "our DFT code", "known_error": "In our tests on 61 crystals, our DFT code and VASP agreed within 0.05 eV on a centre and 1 point on a share nine times in ten, but another choice of orbitals often changes a share by 10 to 60% of itself, and typically moves a centre by 0.1 eV, or by 0.3 for an early metal's d and 0.7 for a metal's p."}, "notes": ["Our DFT code projects the states on free atoms' orbitals, made orthogonal by Löwdin's method, and our own script averages over energy, so counts and shares are approximate.", "A shell's centre is the mean energy of the middle 80% of its filled states, over all its element's atoms, and its marks are the means around their 10% and 90% points. Its count includes its share of the bonds, so a formally empty shell has one too.", "Energies are from the valence-band top, and states are counted down to −17 eV. A shell may have gaps between its marks, so its centre is a mean and needn't be a level. Weight in a distant band can pull a mark far out, and the centre too.", "The shares of the highest filled and the lowest empty state are means over any states that are degenerate with them. Those within 0.3 eV can differ, since a flatter band nearby can outweigh that state.", "The rest of the states lies in shells that aren't named, such as most elements' outer s, or in no orbital, as between the atoms. Most metals' empty p shells aren't projected on, so their neighbours' counts and shares take in part of that weight.", "These states are calculated without spin–orbit coupling, which would split Bi 6p, Br 4p, In 5p and Rb 4p.", "The remaining notes are on the crystal's structure and ground state.", "Without spin–orbit coupling, the gap in r²SCAN+rVV10 of a compound of Pb, Bi or Po can be far wider than the real one, as it is in PbTe and Bi₂Te₃.", "With spin–orbit coupling a gap in r²SCAN+rVV10 is usually too narrow, so it needn't be nearer the real one than the gap without."], "caution": "The crystal's structure or ground state is in some doubt; see the notes after the results.", "structure": {"cell": {"a": 8.407, "c": 18.108}, "sites": [["Rb", "3a", 0, 0, 0], ["Bi", "3a", 0, 0, 0.4661], ["In", "3a", 0, 0, 0.2373], ["In", "3a", 0, 0, 0.7612], ["Br", "9b", 0.0106, 0.747, 0.363], ["Br", "9b", 0.008, 0.4012, 0.21]], "relaxed_in": "r²SCAN+rVV10", "starting_structure": "a calculated one from the Alexandria database"}, "values": {"filled_shells": {"Rb 4p": {"electrons_per_atom": 6.0, "centre_eV": -10.05, "lower_mark_eV": -10.2, "upper_mark_eV": -10.0}, "Bi 6s": {"electrons_per_atom": 2.0, "centre_eV": -9.95, "lower_mark_eV": -13.1, "upper_mark_eV": -3.5}, "Bi 6p": {"electrons_per_atom": 2.0, "centre_eV": null, "lower_mark_eV": null, "upper_mark_eV": -3.2}, "In 5s": {"electrons_per_atom": 1.9, "centre_eV": -2.17, "lower_mark_eV": -4.3, "upper_mark_eV": -0.1}, "In 5p": {"electrons_per_atom": 0.8, "centre_eV": null, "lower_mark_eV": null, "upper_mark_eV": -1.1}, "Br 4p": {"electrons_per_atom": 5.4, "centre_eV": -2.07, "lower_mark_eV": -3.8, "upper_mark_eV": -0.9}}, "shares_within_0.3_eV_of_the_valence_band_top_percent": {"Br 4p": 50, "In 5s": 44, "In 5p": 4, "the rest": 1}, "shares_within_0.3_eV_of_the_conduction_band_bottom_percent": {"Bi 6p": 45, "In 5p": 26, "Br 4p": 17, "In 5s": 1, "the rest": 11}, "shares_of_the_highest_filled_state_percent": {"Br 4p": 47, "In 5s": 45, "In 5p": 6, "Bi 6p": 1, "the rest": 1}, "shares_of_the_lowest_empty_state_percent": {"Bi 6p": 41, "In 5p": 31, "Br 4p": 15, "In 5s": 2, "the rest": 12}}, "ground_state": {"method": "r²SCAN+rVV10", "program": "our DFT code", "energy_above_hull_meV_per_atom": 118, "magnetic_order": "none"}, "notes_on_the_results": {"notes": ["Part of Bi 6p lies far down, among the s bands, which pull its lower mark down to −12.7 eV, and can pull its centre too, which comes out at −4.39 eV, so neither is given as a value.", "Part of In 5p lies far down, among the s bands, which pull its lower mark down to −14.5 eV, and can pull its centre too, which comes out at −4.00 eV, so neither is given as a value.", "The highest energy at which Rb 4p holds most of the states is −9.88 eV, and the next band begins 5.40 eV above that.", "The remaining notes are on the crystal's structure and ground state.", "The crystal's relaxation moved far from the starting structure."]}, "run_times": {"this_property": ["Our DFT code, r²SCAN+rVV10 single point with density of states (10 atoms, 4×4×4 k-mesh, 8×8×8 k-mesh for the density of states): 75 s on 16 vCPUs (Intel Xeon)."]}}